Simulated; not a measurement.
{"formula": "MgAl2TeS6", "space_group": "C2/c", "property": "electric field gradients and quadrupole couplings", "method": {"name": "r²SCAN", "program": "dft", "known_error": "In our tests on 74 crystals, 83 quadrupole couplings of various elements lay typically 10% from the measured ones, and within 25% four times in five, though small ones can be far off."}, "notes": ["The gradients are for atoms at rest. Vzz is the tensor's principal value of largest size. A coupling is the size of eQVzz/h, for the isotope's tabulated quadrupole moment Q (Stone, IAEA, INDC(NDS)-0833, 2021). A site's number counts its element's sites in the structure's order.", "Spin–orbit coupling is left out, which can move the gradients at and beside Te. In our tests it moved some heavy elements' by next to nothing, and Bi's in Bi₂Se₃ by over half.", "The remaining notes are on the crystal's structure and ground state.", "The gap in r²SCAN is typically 20 to 30% too narrow, by our tests."], "caution": "Some of these results are doubtful; see the notes after them.", "structure": {"cell": {"a": 12.347, "b": 10.736, "c": 6.716, "beta": 103.91}, "sites": [["Mg", "4e", 0, 0.097, 0.25], ["Al", "8f", 0.1971, 0.4074, 0.248], ["Te", "4e", 0, 0.7339, 0.25], ["S", "8f", 0.1082, 0.0951, 0.6358], ["S", "8f", 0.1354, 0.2234, 0.112], ["S", "8f", 0.1393, 0.4331, 0.5367]], "relaxed_in": "r²SCAN", "starting_structure": "a calculated one from the Alexandria database"}, "values": {"sites": {"Mg": {"Vzz_1e21_V_per_m2": -0.76, "asymmetry": 0.42, "isotope": "25Mg", "quadrupole_coupling_size_MHz": 3.64, "highest_NQR_line_MHz": 1.06}, "Al": {"Vzz_1e21_V_per_m2": 1.83, "asymmetry": 0.19, "Vzz_axis": "at 76° to its shortest bond (to S)", "isotope": "27Al", "quadrupole_coupling_size_MHz": 6.47, "highest_NQR_line_MHz": 1.93}, "Te": {"Vzz_1e21_V_per_m2": 16.4, "asymmetry": 0.62}, "S1": {"Vzz_1e21_V_per_m2": 16.8, "asymmetry": 0.43, "isotope": "33S", "quadrupole_coupling_size_MHz": 28.2, "highest_NQR_line_MHz": 14.5}, "S2": {"Vzz_1e21_V_per_m2": 10.2, "asymmetry": 0.94, "isotope": "33S", "quadrupole_coupling_size_MHz": 17.2, "highest_NQR_line_MHz": 9.75}, "S3": {"Vzz_1e21_V_per_m2": -9.58, "asymmetry": 0.25, "isotope": "33S", "quadrupole_coupling_size_MHz": 16.1, "highest_NQR_line_MHz": 8.12}}}, "ground_state": {"method": "r²SCAN", "program": "dft", "energy_above_hull_meV_per_atom": 74, "magnetic_order": "none"}, "notes_on_the_results": {"notes": ["By Löwdin's projections, Al's p orbital along the axis of Vzz holds 0.52 electrons, and the two across it 0.54 each on average. These counts move charge from anions to cations, so they compare only between sites with like neighbours, and to about 0.03 electron. In our tests an imbalance of under 0.2 electron followed the gradient poorly.", "Where the asymmetry is near 1, Vzz's sign and axis say little."]}, "run_times": {"this_property": ["r²SCAN single point with electric field gradients (20 atoms, 105 k-points): 20 s on 16 vCPUs (AMD EPYC).", "r²SCAN single point (20 atoms, 105 k-points): 14 s on 16 vCPUs (AMD EPYC).", "Together these used 9.1 vCPU-minutes."]}}